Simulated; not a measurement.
{"formula": "Cs2AgSnCl6", "space_group": "I4/mmm", "property": "Bader charges", "method": {"name": "r²SCAN+rVV10, with Bader's analysis of the density", "program": "our DFT code", "known_error": "In our tests on over 100 crystals, our DFT code's and VASP's mean charges of an element differed by 0.01 e in the median, and by about 0.3 e at most, in perchlorates, where our DFT code's match a calculation with all the electrons."}, "notes": ["A Bader charge is not an oxidation state: in a salt it's usually smaller, and in an alloy it also counts how the atoms share the space.", "Our own script averages the atoms' charges, and gives any maximum of the density on a bond between two like atoms of a non-metal or metalloid to those atoms.", "Electrons between the atoms, as in an electride, count as an atom's unless the density has a maximum there.", "The values leave out spin–orbit coupling."], "caution": "The crystal's structure or ground state is in some doubt; see the notes after the results.", "values": {"mean_charges_e": {"Cs": 0.88, "Ag": 0.67, "Sn": 1.62, "Cl": -0.68}, "mean_basin_volumes_Å3": {"Cs": 37.4, "Ag": 17.6, "Sn": 16.6, "Cl": 30.2}}, "structure": {"cell": {"a": 7.438, "c": 10.486}, "sites": [["Cs", "4d", 0, 0.5, 0.25], ["Ag", "2a", 0, 0, 0], ["Sn", "2b", 0, 0, 0.5], ["Cl", "4e", 0, 0, 0.2508], ["Cl", "8h", 0.2516, 0.2516, 0]], "relaxed_in": "r²SCAN+rVV10", "starting_structure": "a calculated one from the Open Quantum Materials Database"}, "ground_state": {"method": "r²SCAN+rVV10", "program": "our DFT code", "energy_above_hull_meV_per_atom": 54, "magnetic_order": "none"}, "notes_on_the_results": {"notes": ["The remaining notes are on the crystal's structure and ground state.", "The crystal's structure is within 0.1 Å of space group Fm-3m.", "The crystal's relaxation began in space group I4/m with 10 atoms in the primitive cell, and ended within 0.03 Å of the higher symmetry of space group I4/mmm.", "In our runs, under 1% of the halogen-rich crystals that began from a measured structure were metals without moments. So the real crystal may distort, split its valences or take moments, and have a gap, though HSE06 seldom opened one in such a metal's own structure."]}, "run_times": {"this_property": ["Our DFT code, r²SCAN+rVV10 single point with Bader charges (10 atoms, 300 k-points): 16 s on 16 vCPUs (Intel Xeon)."]}}